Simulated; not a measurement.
{"formula": "Mn3Ir", "space_group": "Pm-3m", "property": "relaxed structure and ground state", "method": {"name": "RPBE", "program": "dft", "in_general": "The crystal is relaxed with density functional theory in a plane-wave PAW code, using RPBE, a GGA functional, with spin. DFT starts from a learned potential's guess (PET-MAD or PET-OMat) where that lies near the starting structure, and from the starting structure too where the guess goes far. A few collinear magnetic orders are tried wherever a moment survives, and the relaxation keeps the starting symmetry unless such an order lowers it. All this is at 0 K, for perfectly ordered crystals, without zero-point energy, spin–orbit coupling, a Hubbard U or long-range dispersion forces."}, "caution": "Some of these results are doubtful; see the notes after them.", "values": {"volume_Å3_per_atom": 12.98, "density_g_per_cm3": 11.42, "formation_energy_eV_per_atom": -0.226, "band_gap_eV": 0.0, "magnetic_order": "ferrimagnetic", "net_spin_moment_μB_per_formula_unit": 1.75, "largest_atomic_spin_moment_μB": 2.94}, "structure": {"cell": {"a": 3.731}, "sites": [["Mn", "3c", 0, 0.5, 0.5], ["Ir", "1a", 0, 0, 0]], "relaxed_in": "RPBE", "starting_structure": "a calculated one from the Alexandria database", "before_relaxation": {"space_group": "Pm-3m", "cell": {"a": 3.694}, "sites": [["Mn", "3c", 0, 0.5, 0.5], ["Ir", "1a", 0, 0, 0]]}}, "notes_on_the_results": {"notes": ["Relaxed Mn₃Ir: space group Pm-3m, 4 atoms in the primitive cell, 12.98 Å³ per atom, 11.42 g/cm³", "Neighbours: Mn has 8 Mn at 2.64 Å and 4 Ir at 2.64 Å [cuboctahedron]. Ir has 12 Mn at 2.64 Å [cuboctahedron]. The shortest Ir–Ir distance is 3.73 Å.", "Formation energy: −0.226 eV per atom, from α-Mn (space group I-43m, taken as ferrimagnetic, unlike the real metal) and fcc Ir (space group Fm-3m).", "Magnetism: ferrimagnetic, with a net moment of 1.75 μB per formula unit (μ₀M = 0.392 T). Spins are opposed in 2/3 of the Mn–Mn pairs at 2.64 Å and in none at 3.73 Å. The moments within atomic spheres, whose radii are about 0.4 of each atom's shortest bond and so grow with it, are Mn 2.31 and −2.94; Ir 0.04 μB.", "This is the lowest state found from 19 collinear starts. On one structure close to the final one, rougher runs with fewer k-points give the states these energies in meV per Mn, by the share of Mn–Mn pairs that are opposed: this order (2/3 at 2.64 Å and none at 3.73 Å), −312; 2/3 at 2.64 Å and 1/3 at 3.73 Å, −231; half at 2.64 Å and 2/3 at 3.73 Å, −165; 1/3 at 2.64 Å and 1/3 at 3.73 Å, −154; parallel (1.2 μB on Mn), 0. With each relaxed and with the full k-points, this state lies 260 meV per Mn below parallel spins. The list leaves out further states, from −148 up.", "By our own fit to the orders' energies, the Mn–Mn pairs at 2.64 Å favour opposed spins, yet this order has 1/3 of them parallel. So a non-collinear order, which this search leaves out, is likely to be lower.", "Band gap (RPBE): none, so it is a metal. The density of states at the Fermi level, averaged over about 0.1 eV, is 0.80 per eV per atom. Its spin polarisation is 35%, in favour of the minority spin."], "on_the_method": {"caveats": ["Its ground state is ferrimagnetic by opposed spins, unequal in size or number, on sites that are all alike in the starting structure."]}}, "run_times": {"this_calculation": ["RPBE single point, 24 runs: from 3 s (4 atoms, 686 k-points, light settings) to 16 s (8 atoms, 432 k-points, spin-polarised, light settings) on 4 vCPUs (AMD EPYC), summing to 3.0 min.", "RPBE relaxation, 6 runs (spin-polarised): from 6 s (4 atoms, 686 k-points, 5 steps) to 28 s (4 atoms, 686 k-points, 12 steps) on 4 vCPUs (AMD EPYC), summing to 1.7 min.", "RPBE relaxation, 3 runs (4 atoms, 3,888 k-points, spin-polarised, 5 steps): 10 to 12 s each on 16 vCPUs (AMD EPYC), summing to 32 s.", "RPBE single point, 2 runs (4 atoms, 256 k-points, spin-polarised): 5 to 19 s each on 4 vCPUs (AMD EPYC).", "RPBE single point with band energies (4 atoms, 3,888 k-points, bands at 356 k-points, spin-polarised): 13 s on 4 vCPUs (AMD EPYC).", "Together these used 30 vCPU-minutes."]}}